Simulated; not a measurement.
{"formula": "Ni15O16", "space_group": "R-3m", "property": "refractive index and optical absorption", "method": {"name": "r²SCAN+U by independent particles, moved to HSE06's gap, without excitons, local fields, phonons or spin–orbit coupling", "program": "dft", "known_error": "We have no test on magnets, and in our tests on 54 other crystals with direct gaps over 1.2 eV, it missed the refractive index measured below the gap by 3% on average."}, "notes": ["HSE06 can hold up moments and open a false gap in a compound that is really a metal, as many with one d electron or a mixed valence are.", "The onsets share the error of HSE06's gap. In our tests on 44 magnetic insulators of 3d metals, HSE06 missed the measured gap, mostly an edge of absorption, by 0.7 eV on average, and was usually too wide.", "Coordinates of k are in the reciprocal axes of the conventional cell.", "The remaining notes are on the crystal's structure and ground state.", "In our tests on oxides of divalent Mn or Ni, the gap in r²SCAN with a U was mostly too narrow, by up to 1.8 eV.", "r²SCAN+U can choose the wrong magnetic order, or give one to a crystal that really has none."], "caution": "Some of these results are doubtful; see the notes after them.", "structure": {"cell": {"a": 5.866, "c": 29.668}, "sites": [["Ni", "3a", 0, 0, 0], ["Ni", "3b", 0, 0, 0.5], ["Ni", "6c", 0, 0, 0.2444], ["Ni", "6c", 0, 0, 0.3225], ["Ni", "9d", 0.5, 0, 0.5], ["Ni", "18h", 0.1666, 0.8334, 0.0827], ["O", "6c", 0, 0, 0.1241], ["O", "6c", 0, 0, 0.3824], ["O", "18h", 0.1677, 0.8323, 0.9566], ["O", "18h", 0.1668, 0.8332, 0.2071]], "relaxed_in": "r²SCAN+U (U = 2.4 eV on Ni)", "starting_structure": "a calculated one from the Materials Project"}, "values": {"refractive_index_at_long_wavelengths": 2.36, "electronic_permittivity": 5.56, "refractive_index_at_589_nm": 2.59, "refractive_index_at_589_nm_by_polarisation": {"across c": 2.48, "along c": 2.8}, "birefringence_at_long_wavelengths": 0.224, "birefringence_at_589_nm": 0.328, "abbe_number": null, "onset_of_direct_absorption_at_1_per_μm_eV": 1.88, "onset_above_band_gap_eV": 0.21, "onset_of_direct_absorption_at_10_per_μm_eV": 2.8, "direct_absorption_at_589_nm_per_μm": 2.8, "efficiency_of_an_ideal_solar_cell_0.5_μm_thick_by_direct_absorption_percent": 21.8}, "ground_state": {"method": "r²SCAN+U", "program": "dft", "energy_above_hull_meV_per_atom": 89, "magnetic_order": "ferrimagnetic"}, "notes_on_the_results": {"notes": ["Every transition is moved up by 1.28 eV, which makes the least direct gap 1.67 eV, as in HSE06. That is also its band gap.", "The transition across r²SCAN+U's least direct gap, at the zone-boundary point k = (0, 0, 1.5), is forbidden or nearly so: its Kane energy 2|p|²/m is under 0.01 eV. No transition at that point up to 3.0 eV higher has a mean Kane energy of 1 eV.", "Some polarisation reaches 1 per μm at 1.84 eV, and at 2.47 eV all of them do, a spread of 0.62 eV. By axis, it is first reached at 1.84 eV across c and 2.47 eV along c. In between, the strongest absorption falls back to 1.9 per μm, at 2.46 eV.", "Up to 9 eV, the mean ε₂, smoothed by 0.1 eV, has peaks of 0.60 at 2.2 eV, 4.4 at 3.2 eV and 7.7 at 5.8 eV.", "Light of 589 nm lies above the direct gap, so the index there is the real part of a complex one, which we haven't tested and which can change fast with the wavelength. The mean index rises by 0.1674 from 656 to 486 nm, for an Abbe number of 9.5, which doesn't count, since the crystal absorbs at or near those wavelengths.", "Sunlight (AM1.5G) offers 23.4 mA/cm² above the band gap of 1.67 eV, of which a film 500 nm thick on a mirror, with no reflection at its front, absorbs 17.4. With only the radiative loss of a perfect absorber with that gap, a film's efficiency would be 21.8%. That is as uncertain as the absorption near the edge.", "The shift exceeds the gap that it corrects, so the strength of the absorption near the edge is uncertain. Where that absorption is strong, the index is uncertain too, even at long wavelengths. In a magnet one shift for all transitions is crude, and those within an ion's own shell, which colour many such crystals, are missing.", "The remaining notes are on the crystal's structure and ground state.", "Another structure of this formula, one from the Materials Project in space group Im-3m, lies 59 meV per atom below the crystal."]}, "run_times": {"this_property": ["HSE06 single point with band energies (31 atoms, 36 k-points, bands at 2 k-points, spin-polarised): 69 s on 32 vCPUs (AMD EPYC).", "r²SCAN+U single point with independent-particle optics (31 atoms, 196 k-points, 332 bands, k·p interpolation between the k-points, spin-polarised): 4.0 min on 16 vCPUs (Intel Xeon).", "r²SCAN+U single point with independent-particle optics (31 atoms, 196 k-points, 1 k-point for the optics, 110 empty bands, spin-polarised): 66 s on 16 vCPUs (Intel Xeon).", "Together these used 2.0 vCPU-hours."]}}